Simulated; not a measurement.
{"formula": "GdOBr", "space_group": "P4/nmm", "property": "effective masses", "method": {"name": "r²SCAN+rVV10 without spin–orbit coupling or phonons, as the bare bands' conductivity masses, averaged over each edge's carriers at 300 K", "program": "The DFT code and BoltzTraP2 26.3.1", "known_error": "We have no test on magnets or on bands as narrow as its electrons', whose masses depend strongly on the functional, and whose real carriers often hop as small polarons."}, "notes": ["A carrier's mass is the harmonic mean over directions.", "The distance to the next band is the least at one k-point, among the states within 0.1 eV of the edge.", "Spin–orbit coupling on its heavy atoms can change the masses markedly.", "The moments are held in their order, which a real crystal may have lost at 300 K. Another order, even of nearly the same energy, can halve or double a heavy mass.", "Values are capped at 50 mₑ. A heavier mass is only rough, and the interpolation's noise can make it far too light.", "The remaining notes are on the crystal's structure and ground state.", "The gap in r²SCAN+rVV10 is typically 20 to 30% too narrow, by our tests.", "r²SCAN+rVV10 can choose the wrong magnetic order, or give one to a crystal that really has none."], "caution": "Some of these results are doubtful; see the notes after them.", "structure": {"origin_choice": 2, "cell": {"a": 3.883, "c": 8.094}, "sites": [["Gd", "2c", 0.25, 0.25, 0.1434], ["O", "2a", 0.75, 0.25, 0], ["Br", "2c", 0.25, 0.25, 0.6596]], "relaxed_in": "r²SCAN+rVV10", "starting_structure": "a calculated one from the Materials Project"}, "values": {"electron_mass_mₑ": 3.7, "electron_masses_by_direction_mₑ": {"in the ab plane": 2.5, "along c": "over 50"}, "electron_density_of_states_mass_mₑ": 4.1, "effective_density_of_conduction_states_at_300_K_per_cm3": 2.1e+20, "conduction_bottom_at": "Γ", "distance_to_the_next_conduction_band_of_its_spin_eV": 0.13, "hole_mass_mₑ": 1.9, "hole_masses_by_direction_mₑ": {"in the ab plane": 2.2, "along c": 1.4}, "hole_density_of_states_mass_mₑ": 2.1, "effective_density_of_valence_states_at_300_K_per_cm3": 7.7e+19, "valence_top_at": "Γ", "distance_to_the_next_valence_band_of_its_spin_eV": 0.03}, "ground_state": {"method": "r²SCAN+rVV10", "program": "dft", "energy_above_hull_meV_per_atom": 0, "magnetic_order": "antiferromagnetic"}, "notes_on_the_results": {"notes": ["Electrons, whose edge lies at Γ: 2.49 mₑ in the ab plane and 94 along c, with a harmonic mean of 3.69. Their density-of-states mass, with all bands and valleys, is 4.11 mₑ. At the edge's own wavevector, the next band of its spin lies 0.22 eV higher. Among the states within 0.1 eV of the edge, that vertical distance falls to about 0.13 eV.", "The conduction bottom may be gadolinium's empty 4f level, as it chiefly was in 13 of the 29 crystals with Gd and a gap over 4 eV whose edges we analysed. The electrons' masses then depend strongly on where that level falls, and in one repeat a second code's was nearly three times as heavy."]}, "run_times": {"this_property": ["r²SCAN+rVV10 single point with band energies, 2 runs (6 atoms, 294 k-points, spin-polarised): 20 s (bands at 19 k-points) and 26 s (bands at 56 k-points) on 4 vCPUs (AMD EPYC).", "r²SCAN+rVV10 single point with band energies, 4 runs (6 atoms, 294 k-points, spin-polarised): from 12 s (bands at 188 k-points) to 20 s (bands at 320 k-points) on 16 vCPUs (AMD EPYC), summing to 60 s.", "BoltzTraP2, band interpolation and Boltzmann transport (6 atoms, 20 bands, 365 irreducible k-points): 29 s on 4 vCPUs (AMD EPYC).", "Together these used 21 vCPU-minutes."]}}